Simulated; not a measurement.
{"series": "on α-cristobalite SiO₂(101) with 4.9 single silanols per nm²: first HfCl₄ binds at O–H and loses Cl as HCl; then H₂O replaces the grafted group's Cl with OH, releasing HCl (three times); and in this step TiL₄ binds at the grafted group's O–H and loses L as HL", "what_changes": "the ligand L", "about": "These values are gathered from the members' own records, and the series may have further members that aren't given here. A pair of members is compared in the methods that have both. The methods disagree on it if two put it in opposite orders, each by more than any stated margin, and it's otherwise too close to tell if one is within that margin. Signs are counted likewise. A percentage is null where the mean size is within the margin. Agreement between methods doesn't show that they're right.", "quantities": [{"quantity": "the saddle's energy from the gas, in eV"}, {"quantity": "the reaction energy, in eV", "methods_and_checks": ["Plane-wave PAW DFT on slabs in the DFT code, with no zero-point terms. A learned potential proposed the structures, r²SCAN+rVV10 converged them, and any other method is a single point on those. This sort of step missed our check against measurements. Against 4 measured apparent activation energies, of silanes with silica's OH and of water with Al–CH₃, with zero-point terms added, r²SCAN+rVV10 was off by 0.27 eV on average (31% of their mean size), and too low in 2. On the same structures the error was 0.26 eV (30%) in HSE06-D3(BJ), 0.28 eV (33%) in rev-vdW-DF2, 0.48 eV (56%) in RPBE. Of 5 differences over 0.3 eV between those cases, r²SCAN+rVV10 had the right sign in 3, and was off by 0.45 eV (55%) on average. One reference was measured in supercritical CO₂, and one is our slope through two measured rates. No barrier of a metal precursor, or on a nitride, was checked. As a rough test of energies, one molecule's ligand exchanges in r²SCAN+rVV10 released this share of a whole cycle's measured heat, which includes the film's condensation: 72% for Al₂O₃. RPBE has no dispersion term, so can put a state that dispersion binds, as it does a large adsorbed molecule, far too high. The methods' agreement is therefore also counted without it."], "members": [{"member": "Cl", "note": "Its own record lists a doubt. Its largest rise ends at a product far above its lowest. In such a lowest product the bridging O usually keeps an H, and the graft can gain a further bond to the surface, which the value includes.", "HSE06-D3(BJ)": -0.99, "rev-vdW-DF2": -0.8, "RPBE": -0.29, "ωB97M-V": -0.99}, {"member": "OMe (monomer)", "note": "Its own record lists a doubt. Its largest rise ends at a product far above its lowest. In such a lowest product the bridging O usually keeps an H, and the graft can gain a further bond to the surface, which the value includes.", "rev-vdW-DF2": -1.23, "RPBE": -0.24}]}]}